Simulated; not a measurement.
{"series": "decomposition of an adsorbed fragment, as the site's atoms change (reaction: PH₂* → PH* + H*; crystal: Ge; face: (001)-2×1; cover of the other sites: none; site: the two atoms of one dimer; other atom's group: H)", "what_changes": "the site's atoms", "about": "These values are gathered from the members' own records, and the series may have further members that aren't given here. A pair of members is compared in the methods that have both. The methods disagree on it if two put it in opposite orders, each by more than any stated margin, and it's otherwise too close to tell if one is within that margin. Signs are counted likewise. A percentage is null where the mean size is within the margin. Agreement between methods doesn't show that they're right.", "quantities": [{"quantity": "the barrier from the lowest earlier minimum on the surface to the saddle, in eV", "methods_and_checks": ["Plane-wave PAW DFT on slabs in the DFT code, with no zero-point terms. A learned potential proposed the structures, r²SCAN+rVV10 converged them, and any other method is a single point on those. This sort of step missed our check against measurements. Against a barrier that we estimated from the measured lifetime of SiH₃ on Si(001) and an assumed prefactor, with zero-point terms added and the lowest of our mechanisms, r²SCAN+rVV10 was 0.34 eV too low (36% of its size). On the same structures the error was 0.34 eV (37%) in HSE06-D3(BJ), 0.53 eV (56%) in rev-vdW-DF2, 0.40 eV (43%) in RPBE. RPBE has no dispersion term, so can put a state that dispersion binds, as it does a large adsorbed molecule, far too high. The methods' agreement is therefore also counted without it."], "members": [{"member": "at the two atoms of one dimer (Ge–PH₂ and Ge–H)", "note": "Its own record lists a doubt. In one of its states a bare dimer is flat, and the methods disagree on what that costs.", "r²SCAN+rVV10": 1.21, "HSE06-D3(BJ)": 1.38, "rev-vdW-DF2": 1.36, "RPBE": 1.4}, {"member": "at the two atoms of one dimer (Ge–PH₂ and Sn–H)", "r²SCAN+rVV10": 2.38, "HSE06-D3(BJ)": 2.6, "rev-vdW-DF2": 2.15, "RPBE": 2.32}], "agreement": {"margin": 0.03, "all methods but RPBE": {"on_each_member's_sign": {"agree": 2, "disagree": 0}, "on_each_pair's_order": {"agree": 1, "disagree": 0}}, "all methods": {"on_each_member's_sign": {"agree": 2, "disagree": 0}, "on_each_pair's_order": {"agree": 1, "disagree": 0}}, "HSE06-D3(BJ) against r²SCAN+rVV10": {"on_each_member's_sign": {"agree": 2, "disagree": 0}, "on_each_pair's_order": {"agree": 1, "disagree": 0}, "mean_difference": 0.195, "mean_absolute_difference_as_percent_of_the_mean_size": 10.9, "mean_absolute_difference_in_changes_between_members_as_percent_of_their_mean_size": 4.3}, "rev-vdW-DF2 against r²SCAN+rVV10": {"on_each_member's_sign": {"agree": 2, "disagree": 0}, "on_each_pair's_order": {"agree": 1, "disagree": 0}, "mean_difference": -0.04, "mean_absolute_difference_as_percent_of_the_mean_size": 10.6, "mean_absolute_difference_in_changes_between_members_as_percent_of_their_mean_size": 32.5}, "RPBE against r²SCAN+rVV10": {"on_each_member's_sign": {"agree": 2, "disagree": 0}, "on_each_pair's_order": {"agree": 1, "disagree": 0}, "mean_difference": 0.065, "mean_absolute_difference_as_percent_of_the_mean_size": 7.0, "mean_absolute_difference_in_changes_between_members_as_percent_of_their_mean_size": 21.4}}}, {"quantity": "the largest rise on the whole way from the reactants to the products, any desorption included, in eV", "methods_and_checks": ["Plane-wave PAW DFT on slabs in the DFT code, with no zero-point terms. A learned potential proposed the structures, r²SCAN+rVV10 converged them, and any other method is a single point on those. This sort of step missed our check against measurements. Against a barrier that we estimated from the measured lifetime of SiH₃ on Si(001) and an assumed prefactor, with zero-point terms added and the lowest of our mechanisms, r²SCAN+rVV10 was 0.34 eV too low (36% of its size). On the same structures the error was 0.34 eV (37%) in HSE06-D3(BJ), 0.53 eV (56%) in rev-vdW-DF2, 0.40 eV (43%) in RPBE. RPBE has no dispersion term, so can put a state that dispersion binds, as it does a large adsorbed molecule, far too high. The methods' agreement is therefore also counted without it."], "members": [{"member": "at the two atoms of one dimer (Ge–PH₂ and Ge–H)", "note": "Its own record lists a doubt. In one of its states a bare dimer is flat, and the methods disagree on what that costs.", "r²SCAN+rVV10": 1.21, "HSE06-D3(BJ)": 1.38, "rev-vdW-DF2": 1.36, "RPBE": 1.4}, {"member": "at the two atoms of one dimer (Ge–PH₂ and Sn–H)", "r²SCAN+rVV10": 2.38, "HSE06-D3(BJ)": 2.6, "rev-vdW-DF2": 2.15, "RPBE": 2.32}], "agreement": {"margin": 0.03, "all methods but RPBE": {"on_each_member's_sign": {"agree": 2, "disagree": 0}, "on_each_pair's_order": {"agree": 1, "disagree": 0}}, "all methods": {"on_each_member's_sign": {"agree": 2, "disagree": 0}, "on_each_pair's_order": {"agree": 1, "disagree": 0}}, "HSE06-D3(BJ) against r²SCAN+rVV10": {"on_each_member's_sign": {"agree": 2, "disagree": 0}, "on_each_pair's_order": {"agree": 1, "disagree": 0}, "mean_difference": 0.195, "mean_absolute_difference_as_percent_of_the_mean_size": 10.9, "mean_absolute_difference_in_changes_between_members_as_percent_of_their_mean_size": 4.3}, "rev-vdW-DF2 against r²SCAN+rVV10": {"on_each_member's_sign": {"agree": 2, "disagree": 0}, "on_each_pair's_order": {"agree": 1, "disagree": 0}, "mean_difference": -0.04, "mean_absolute_difference_as_percent_of_the_mean_size": 10.6, "mean_absolute_difference_in_changes_between_members_as_percent_of_their_mean_size": 32.5}, "RPBE against r²SCAN+rVV10": {"on_each_member's_sign": {"agree": 2, "disagree": 0}, "on_each_pair's_order": {"agree": 1, "disagree": 0}, "mean_difference": 0.065, "mean_absolute_difference_as_percent_of_the_mean_size": 7.0, "mean_absolute_difference_in_changes_between_members_as_percent_of_their_mean_size": 21.4}}}, {"quantity": "the reaction energy, in eV", "methods_and_checks": ["Plane-wave PAW DFT on slabs in the DFT code, with no zero-point terms. A learned potential proposed the structures, r²SCAN+rVV10 converged them, and any other method is a single point on those. This sort of step missed our check against measurements. Against a barrier that we estimated from the measured lifetime of SiH₃ on Si(001) and an assumed prefactor, with zero-point terms added and the lowest of our mechanisms, r²SCAN+rVV10 was 0.34 eV too low (36% of its size). On the same structures the error was 0.34 eV (37%) in HSE06-D3(BJ), 0.53 eV (56%) in rev-vdW-DF2, 0.40 eV (43%) in RPBE. RPBE has no dispersion term, so can put a state that dispersion binds, as it does a large adsorbed molecule, far too high. The methods' agreement is therefore also counted without it."], "members": [{"member": "at the two atoms of one dimer (Ge–PH₂ and Ge–H)", "note": "Its own record lists a doubt. In one of its states a bare dimer is flat, and the methods disagree on what that costs.", "r²SCAN+rVV10": 0.0, "HSE06-D3(BJ)": 0.02, "rev-vdW-DF2": 0.04, "RPBE": 0.18}, {"member": "at the two atoms of one dimer (Ge–PH₂ and Sn–H)", "r²SCAN+rVV10": 0.05, "HSE06-D3(BJ)": 0.09, "rev-vdW-DF2": 0.09, "RPBE": 0.19}], "agreement": {"margin": 0.03, "all methods but RPBE": {"on_each_member's_sign": {"agree": 1, "disagree": 0, "too_close_to_tell": 1}, "on_each_pair's_order": {"agree": 1, "disagree": 0}}, "all methods": {"on_each_member's_sign": {"agree": 1, "disagree": 0, "too_close_to_tell": 1}, "on_each_pair's_order": {"agree": 0, "disagree": 0, "too_close_to_tell": 1}}, "HSE06-D3(BJ) against r²SCAN+rVV10": {"on_each_member's_sign": {"agree": 1, "disagree": 0, "too_close_to_tell": 1}, "on_each_pair's_order": {"agree": 1, "disagree": 0}, "mean_difference": 0.03, "mean_absolute_difference_as_percent_of_the_mean_size": null, "mean_absolute_difference_in_changes_between_members_as_percent_of_their_mean_size": 40.0}, "rev-vdW-DF2 against r²SCAN+rVV10": {"on_each_member's_sign": {"agree": 1, "disagree": 0, "too_close_to_tell": 1}, "on_each_pair's_order": {"agree": 1, "disagree": 0}, "mean_difference": 0.04, "mean_absolute_difference_as_percent_of_the_mean_size": null, "mean_absolute_difference_in_changes_between_members_as_percent_of_their_mean_size": 0.0}, "RPBE against r²SCAN+rVV10": {"on_each_member's_sign": {"agree": 1, "disagree": 0, "too_close_to_tell": 1}, "on_each_pair's_order": {"agree": 0, "disagree": 0, "too_close_to_tell": 1}, "mean_difference": 0.16, "mean_absolute_difference_as_percent_of_the_mean_size": null, "mean_absolute_difference_in_changes_between_members_as_percent_of_their_mean_size": 80.0}}}]}